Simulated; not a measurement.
{"formula": "Sc2O3", "space_group": "Ia-3", "property": "point defect", "of": {"defect": "Zn on Sc's site", "site": ["Sc", "8a", 0, 0, 0]}, "method": {"name": "r²SCAN supercell at one k-point, searched from several starting structures in PBEsol, corrected for its size, and set against HSE06's band edges, with the energies of the states that are stable or nearly so from a larger supercell of 160 atoms", "program": "VASP 6.6.1, with our DFT code for the band edges and the permittivity, and pydefect 0.10.1 for the correction", "known_error": "Twenty-four acceptors' levels were 0.26 eV from measured ones on average, and mostly too deep, and localised holes were up to 0.8 eV too deep; formation energies were 0.5 eV off for Schottky and Frenkel pairs, nearly all in halides, and a like calculation of neutral oxygen vacancies was 0.8 eV off; those tests had no larger supercell, with which 21 acceptors' error fell from 0.22 to 0.16 eV."}, "notes": ["The remaining notes are on the crystal's structure and ground state.", "The gap in r²SCAN is typically 20 to 30% too narrow, by our tests."], "caution": "Some of these results are doubtful; see the notes after them.", "values": {"host_band_gap_eV": 5.7, "stable_charges": null, "transition_levels": [{"charges": "+2/+1", "above_valence_band_eV": null, "below_conduction_band_eV": null}, {"charges": "+1/0", "above_valence_band_eV": null, "below_conduction_band_eV": null}, {"charges": "0/-1", "above_valence_band_eV": 1.23, "below_conduction_band_eV": 4.47, "kind": "hole localised at the defect"}], "formation_energy_with_fermi_level_at_valence_band_top_eV": {"+2": 1.27, "+1": null, "0": 1.95, "-1": 3.18}, "formation_energy_with_fermi_level_in_mid_gap_eV": 0.33, "growth_for_these_energies": {"favours_the_defect": "most", "chemical_potentials_from_elements_at_0_K_eV": {"Zn": -2.17, "Sc": -7.99}, "in_equilibrium_with": ["O₂ gas at 1000 K and 1 bar", "solid ZnO from the Materials Project"]}, "unpaired_electrons": {"+2": 1, "+1": 0, "0": 1, "-1": 0}}, "structure": {"cell": {"a": 9.836}, "sites": [["Sc", "8a", 0, 0, 0], ["Sc", "24d", 0.2859, 0, 0.25], ["O", "48e", 0.0955, 0.1415, 0.6312]], "relaxed_in": "r²SCAN", "starting_structure": "a measured one from the Crystallography Open Database"}, "ground_state": {"method": "r²SCAN", "program": "our DFT code", "energy_above_hull_meV_per_atom": 0, "magnetic_order": "none"}, "notes_on_the_results": {"notes": ["Charges from +3 to −1 were calculated, in a supercell of 80 atoms whose images lie 9.8 Å apart. There, at one mean-value k-point, away from Γ, VASP relaxed 52 defect structures with PBEsol, and then, with r²SCAN, the best at each charge that the defect held. A relaxation stops, often at its first step in the second functional, once it is predicted to gain under 4 meV more in the first or 8 meV in the second, and that gain is counted. One that runs out of steps may have up to 50 meV left. The size correction (after Kumagai and Oba) uses a static permittivity of 15.6. Each of two sites of Sc had its own search through the charges. The numbers here are for the site Sc1, on which the defect costs least in r²SCAN, to within 0.05 eV, at a charge of 0.", "Aligned by the mean electrostatic potential, HSE06's valence-band top lies 0.68 eV below r²SCAN's, and its conduction-band bottom 0.57 eV above r²SCAN's, whose gap is 4.45 eV with the supercell's settings. Unless it is said below, a deep level stays put while those edges move, so its depth changes by that edge's shift.", "With r²SCAN, VASP also relaxed the states that are stable or nearly so in a larger supercell, of 160 atoms whose images lie 13.9 Å apart, and corrected them likewise. That changed their energies by 0.00 eV at +3, +0.04 eV at +2, −0.04 eV at +1, 0.00 eV at 0, −0.03 eV at 0 with the hole trapped and +0.02 eV at −1. The results include those changes, while the structures, the relaxation that follows a capture and any other state's energy are the first cell's. Counting from the valence-band top, the first cell alone gave (+3/+2) at 0.02 eV; (+2/0) unsettled at 0.38 eV; (0/−1) at 1.18 eV.", "The charges' crossing (+2/−1) lies 0.64 eV above the valence-band top. At the level (0/−1) the hole is localised on and around one Zn (one with 6 O neighbours). Its energy is taken from the orbital that it empties, in the distorted cell with that orbital filled, since r²SCAN would spread it out, and moves with the valence-band top from r²SCAN to HSE06.", "At a charge of −1, it has 6 O at 2.14 to 2.17 Å, where Sc had 6 O at 2.12 Å. At a charge of +2, with one unpaired electron and 74% of the atoms' spin on two O, it has 4 O at 1.91 to 2.06 Å, where Sc had 6 O at 2.12 Å (of which 2 O are now 2.53 to 2.59 Å away), and lies 0.6 Å off the site, and one O atom has moved 2.0 Å off its site. At a charge of 0 the defect has the localised hole. 33% of its orbital is on one Zn, with 54% in all on four O nearby. The Zn's 6 bonds to O, of 2.14 to 2.17 Å, change by between −0.15 and +0.05 Å.", "At a charge of +1 it or the atoms near it can rearrange, but the best such structure that was found misses being stable by 0.50 eV where it comes nearest: it has 4 O at 1.93 to 2.11 Å, where Sc had 6 O at 2.12 Å (of which 2 O are now 2.41 to 2.44 Å away), and lies 0.4 Å off the site, and one O atom has moved 1.5 Å off its site.", "The following capture's numbers are only for information, and aren't settled, since the carrier is loosely trapped, and in GaN such a one's emission came out 0.8 eV too low. At a charge of 0 the defect can capture an electron from the conduction-band bottom, which frees 4.47 eV. The atoms then move, by 1.5 amu^½ Å in mass-weighted distance, and give 0.85 eV to phonons, so the emission peaks at 3.61 eV. Of that relaxation, 0.31 eV is the correction for the cell's size, mostly for the ions' polarisation beyond it. The motion and its forces are only those within the cell. By the forces that set off that motion, the phonons' mean energy is 65 meV, and so the Huang–Rhys factor is 13. That makes the band 0.56 eV wide at half its height in the cold, and 0.60 eV at 300 K. The two states' parabolas cross 3.8 eV up, which is the classical barrier to capture without light. Any error in HSE06's gap passes into these energies.", "The levels on the other site are only for information, and are from r²SCAN's energies in the first supercell, counted from HSE06's valence-band top. On Sc2 it costs 0.03 eV more in mid-gap, and has (+3/+2) at 0.55 eV; (+2/0) unsettled at 0.59 eV; (0/−1) at 1.22 eV.", "These further numbers aren't settled. A state at a charge of +3 isn't counted, since this method can't put a further, loosely held hole on the same footing as the trapped first one. If it is counted, then by r²SCAN's own states, at +3, +2, +1, 0 and −1, without the trapped one, (+3/+2) lies 0.06 eV above the valence-band top.", "The closed shell at a charge of +1 came out unstable beside a stable open one, from whose structure it wasn't started. So a lower form or spin of it may have been missed, and its energy and levels aren't settled. By this method a hole also traps itself in the perfect crystal, by 0.44 eV, so no more than the rest of its depth binds it to the defect.", "These numbers aren't settled, and are only for information. The charges that came out stable are +2, 0 and −1. With the Fermi level at the valence-band top, the formation energy came out at 2.11 eV at a charge of +1. Counted from the valence-band top, the runs put the level (+2/0) at 0.34 eV.", "O₂ is taken as no richer than at 1000 K and 1 bar, and all else is at 0 K. With the Fermi level less than 2.52 eV below the conduction-band bottom its energy is below zero, so it would form until it had pushed the Fermi level back.", "In GaN, two holes that spread as far over their neighbours as this one still came out about 0.2 eV too deep in the larger supercell. Only the nearest neighbours are listed, so longer bonds may be left out. An element's sites are numbered in the order in which the structure lists them. HSE06 often makes so wide a gap too narrow, by a few tenths of an eV or, in the widest, by over 2 eV, so levels may lie further from one edge or both than is given, and one just inside the true gap may be missed. The edges' error also passes into the formation energies of charged states, and of those with a shallow or localised carrier.", "The remaining notes are on the crystal's structure and ground state.", "Only estimates put some other structures of this formula higher, so one may still be lower. They rest partly on a stored DFT result in ABINIT's r²SCAN, shifted by a fit to the scale of our DFT code's r²SCAN, and partly on a structure that a learned potential relaxed, and DFT didn't."]}, "run_times": {"this_property": ["Our DFT code, r²SCAN single point (40 atoms, 3×3×3 k-mesh): 9 s on 4 vCPUs (AMD EPYC).", "Our DFT code, HSE06 single point with band energies (40 atoms, 3×3×3 k-mesh, bands at 3 k-points): 2.1 min on 16 vCPUs (AMD EPYC).", "Our DFT code, r²SCAN single point with band energies (40 atoms, 4×4×4 k-mesh, bands at 4 k-points): 6 s on 16 vCPUs (AMD EPYC).", "Our DFT code, r²SCAN DFPT Γ-point phonons, permittivity and Born charges with their ground state (40 atoms, 3×3×3 k-mesh, further k-points of its own for the field's response): 77 s on 16 vCPUs (AMD EPYC).", "pydefect, finite-size charge corrections, 73 runs: 2 to 5 s each on 4 vCPUs, summing to 2.9 min.", "Its runs, timed or not, include those on the perfect crystal, and any on an element, but not those behind its hull of competing phases."]}}